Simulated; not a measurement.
{"formula": "Y2B6O10(OH)4·H2O", "space_group": "C2/c", "property": "electric field gradients and quadrupole couplings", "method": {"name": "r²SCAN+rVV10", "program": "dft", "known_error": "In our tests on 74 crystals, 83 quadrupole couplings of various elements lay typically 10% from the measured ones, and within 25% four times in five, though small ones can be far off."}, "notes": ["The gradients are for atoms at rest. Vzz is the tensor's principal value of largest size. A coupling is the size of eQVzz/h, for the isotope's tabulated quadrupole moment Q (Stone, IAEA, INDC(NDS)-0833, 2021). A site's number counts its element's sites in the structure's order.", "Our tests had no ²H. Where water or a CH₃, NH₃ or NH₄ group turns, a measured coupling is an average, and can be far smaller.", "The remaining notes are on the crystal's structure and ground state.", "The gap in r²SCAN+rVV10 is typically 20 to 30% too narrow, by our tests."], "caution": "Some of these results are doubtful; see the notes after them.", "values": {"sites": {"Y": {"Vzz_1e21_V_per_m2": -4.69, "asymmetry": 0.92}, "H1": {"Vzz_1e21_V_per_m2": 3.12, "asymmetry": 0.09, "isotope": "2H", "quadrupole_coupling_size_MHz": 0.216, "highest_NQR_line_MHz": 0.166}, "H2": {"Vzz_1e21_V_per_m2": 3.03, "asymmetry": 0.11, "isotope": "2H", "quadrupole_coupling_size_MHz": 0.209, "highest_NQR_line_MHz": 0.163}, "H3": {"Vzz_1e21_V_per_m2": 2.86, "asymmetry": 0.12, "isotope": "2H", "quadrupole_coupling_size_MHz": 0.198, "highest_NQR_line_MHz": 0.154}, "B1": {"Vzz_1e21_V_per_m2": 2.49, "asymmetry": 0.15, "Vzz_axis": "at 89° to its shortest bond (to O)", "isotope": "11B", "quadrupole_coupling_size_MHz": 2.45, "highest_NQR_line_MHz": 1.23}, "B2": {"Vzz_1e21_V_per_m2": 0.34, "asymmetry": 0.94, "Vzz_axis": "at 86° to its shortest bond (to O)", "isotope": "11B", "quadrupole_coupling_size_MHz": 0.335, "highest_NQR_line_MHz": 0.19}, "B3": {"Vzz_1e21_V_per_m2": 0.55, "asymmetry": 0.93, "Vzz_axis": "at 80° to its shortest bond (to O)", "isotope": "11B", "quadrupole_coupling_size_MHz": 0.545, "highest_NQR_line_MHz": 0.309}, "O1": {"Vzz_1e21_V_per_m2": -10.2, "asymmetry": 0.99, "isotope": "17O", "quadrupole_coupling_size_MHz": 6.28, "highest_NQR_line_MHz": 1.67}, "O2": {"Vzz_1e21_V_per_m2": 10.1, "asymmetry": 0.49, "isotope": "17O", "quadrupole_coupling_size_MHz": 6.23, "highest_NQR_line_MHz": 1.79}, "O3": {"Vzz_1e21_V_per_m2": 8.46, "asymmetry": 0.25, "isotope": "17O", "quadrupole_coupling_size_MHz": 5.23, "highest_NQR_line_MHz": 1.55}, "O4": {"Vzz_1e21_V_per_m2": 9.67, "asymmetry": 0.95, "isotope": "17O", "quadrupole_coupling_size_MHz": 5.99, "highest_NQR_line_MHz": 1.6}, "O5": {"Vzz_1e21_V_per_m2": 7.62, "asymmetry": 0.77, "isotope": "17O", "quadrupole_coupling_size_MHz": 4.72, "highest_NQR_line_MHz": 1.3}, "O6": {"Vzz_1e21_V_per_m2": 8.38, "asymmetry": 0.79, "isotope": "17O", "quadrupole_coupling_size_MHz": 5.19, "highest_NQR_line_MHz": 1.42}, "O7": {"Vzz_1e21_V_per_m2": 7.36, "asymmetry": 0.67, "isotope": "17O", "quadrupole_coupling_size_MHz": 4.56, "highest_NQR_line_MHz": 1.27}, "O8": {"Vzz_1e21_V_per_m2": 5.66, "asymmetry": 0.28, "isotope": "17O", "quadrupole_coupling_size_MHz": 3.51, "highest_NQR_line_MHz": 1.04}}}, "structure": {"cell": {"a": 21.444, "b": 4.315, "c": 11.662, "beta": 108.33}, "sites": [["Y", "8f", 0.2044, 0.0709, 0.3307], ["H", "8f", 0.0055, 0.0866, 0.1886], ["H", "8f", 0.014, 0.3401, 0.9288], ["H", "8f", 0.0759, 0.3692, 0.2968], ["B", "8f", 0.0796, 0.2469, 0.5834], ["B", "8f", 0.1393, 0.4808, 0.9583], ["B", "8f", 0.1837, 0.0241, 0.5748], ["O", "4e", 0, 0.2323, 0.25], ["O", "8f", 0.0237, 0.2063, 0.6133], ["O", "8f", 0.0824, 0.4651, 0.5005], ["O", "8f", 0.1232, 0.4241, 0.3305], ["O", "8f", 0.1326, 0.058, 0.638], ["O", "8f", 0.1594, 0.1609, 0.9659], ["O", "8f", 0.1957, 0.3336, 0.5307], ["O", "8f", 0.2436, 0.0775, 0.1647]], "relaxed_in": "r²SCAN+rVV10", "starting_structure": "a guess, made by putting other elements into another crystal's structure, and relaxing or resizing it with learned potentials"}, "ground_state": {"method": "r²SCAN+rVV10", "program": "dft", "energy_above_hull_meV_per_atom": 0, "magnetic_order": "none"}, "notes_on_the_results": {"notes": ["By Löwdin's projections, B1's p orbital along the axis of Vzz holds 0.52 electrons, and the two across it 0.61 each on average; B2's p orbital along the axis of Vzz holds 0.58 electrons, and the two across it 0.59 each on average; B3's p orbital along the axis of Vzz holds 0.58 electrons, and the two across it 0.60 each on average. These counts move charge from anions to cations, so they compare only between sites with like neighbours, and to about 0.03 electron. In our tests an imbalance of under 0.2 electron followed the gradient poorly.", "Where the asymmetry is near 1, Vzz's sign and axis say little."]}, "run_times": {"this_property": ["r²SCAN+rVV10 single point with electric field gradients (58 atoms, 90 k-points): 28 s on 16 vCPUs (Intel Xeon).", "r²SCAN+rVV10 single point (58 atoms, 90 k-points): 24 s on 16 vCPUs (AMD EPYC).", "Together these used 14 vCPU-minutes."]}}